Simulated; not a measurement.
{"formula": "BiSnSbO6", "space_group": "P312", "property": "orbital make-up of the electronic states", "method": {"name": "r²SCAN, with Löwdin's projections of the states", "program": "our DFT code", "known_error": "In our tests on 61 crystals, our DFT code and VASP agreed within 0.05 eV on a centre and 1 point on a share nine times in ten, but another choice of orbitals often changes a share by 10 to 60% of itself, and typically moves a centre by 0.1 eV, or by 0.3 for an early metal's d and 0.7 for a metal's p."}, "notes": ["Our DFT code projects the states on free atoms' orbitals, made orthogonal by Löwdin's method, and our own script averages over energy, so counts and shares are approximate.", "A shell's centre is the mean energy of the middle 80% of its filled states, over all its element's atoms, and its marks are the means around their 10% and 90% points. Its count includes its share of the bonds, so a formally empty shell has one too.", "What a shell has below the lowest energy that is counted, as in the 2s bands of N, O and F, is left out, so its count can be short.", "Energies are from the valence-band top, and states are counted down to −12 eV, or −17 for Bi 6s, Sn 5s and Sb 5s. A shell may have gaps between its marks, so its centre is a mean and needn't be a level. Weight in a distant band can pull a mark far out, and the centre too.", "The shares of the highest filled and the lowest empty state are means over any states that are degenerate with them. Those within 0.3 eV can differ, since a flatter band nearby can outweigh that state.", "The rest of the states lies in shells that aren't named, such as most elements' outer s, or in no orbital, as between the atoms.", "These states are calculated without spin–orbit coupling, which would split Bi 6p, Sb 5p and Sn 5p.", "The remaining notes are on the crystal's structure and ground state.", "With spin–orbit coupling a gap in r²SCAN is usually too narrow, so it needn't be nearer the real one than the gap without."], "values": {"filled_shells": {"Bi 6s": {"electrons_per_atom": 1.8, "centre_eV": -8.36, "lower_mark_eV": -10.1, "upper_mark_eV": -0.8}, "Bi 6p": {"electrons_per_atom": 1.2, "centre_eV": -4.12, "lower_mark_eV": -6.2, "upper_mark_eV": -2.5}, "Sn 5s": {"electrons_per_atom": 0.6, "centre_eV": -6.89, "lower_mark_eV": -8.5, "upper_mark_eV": -5.4}, "Sn 5p": {"electrons_per_atom": 0.9, "centre_eV": -4.35, "lower_mark_eV": -5.6, "upper_mark_eV": -2.7}, "Sb 5s": {"electrons_per_atom": 0.7, "centre_eV": -8.36, "lower_mark_eV": -9.3, "upper_mark_eV": -6.7}, "Sb 5p": {"electrons_per_atom": 1.1, "centre_eV": -4.99, "lower_mark_eV": -5.7, "upper_mark_eV": -3.3}, "O 2p": {"electrons_per_atom": 5.0, "centre_eV": -2.96, "lower_mark_eV": -6.2, "upper_mark_eV": -1.2}}, "shares_within_0.3_eV_of_the_valence_band_top_percent": {"O 2p": 78, "Bi 6s": 18, "Bi 6p": 1, "the rest": 3}, "shares_within_0.3_eV_of_the_conduction_band_bottom_percent": {"Bi 6p": 32, "O 2p": 23, "Sb 5s": 14, "Sn 5s": 12, "the rest": 18}, "shares_of_the_highest_filled_state_percent": {"O 2p": 79, "Bi 6s": 19, "the rest": 2}, "shares_of_the_lowest_empty_state_percent": {"Bi 6p": 34, "O 2p": 21, "Sb 5s": 14, "Sn 5s": 13, "the rest": 19}}, "structure": {"cell": {"a": 5.357, "c": 4.965}, "sites": [["Bi", "1a", 0, 0, 0], ["Sn", "1d", "1/3", "2/3", 0.5], ["Sb", "1f", "2/3", "1/3", 0.5], ["O", "6l", 0.3697, 0.01, 0.2791]], "relaxed_in": "r²SCAN", "starting_structure": "a calculated one, made by putting other elements into a structure from the Materials Project or the Crystallography Open Database and relaxing it with the learned potential PET-OMat"}, "ground_state": {"method": "r²SCAN", "program": "our DFT code", "energy_above_hull_meV_per_atom": 30, "magnetic_order": "none"}, "notes_on_the_results": {"notes": ["The remaining notes are on the crystal's structure and ground state.", "Without spin–orbit coupling, a wide gap in r²SCAN of an oxide of Bi is typically within about 10% of the measured edge of absorption."]}, "run_times": {"this_property": ["Our DFT code, r²SCAN single point with density of states (9 atoms, 180 k-points, 1,584-point k-mesh for the density of states): 13 s on 16 vCPUs (AMD EPYC)."]}}